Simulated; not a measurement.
{"formula": "BaSrMnO4", "space_group": "I4mm", "property": "magnetic ground state among collinear orders", "method": {"name": "r²SCAN+U (U = 1.7 eV on Mn)", "program": "dft", "known_error": "On oxides and halides with a U in our tests, it told rightly whether a magnet has a net moment or is an antiferromagnet in 158 of 184, missed measured ordered moments by 0.3 μB on average, and gave an order to 10 of 11 that really have none. Its competing phases and elements may have used any of our builds. Put on one zero, their energies agreed within 0.13 meV per atom in nine of ten, but about one magnetic run in fifty ended in another state."}, "notes": ["The moments are spins alone, and a site's is that within a sphere whose radius is about 0.4 of its atom's shortest bond.", "In our tests on oxides, the gap in r²SCAN with a U missed measured ones by 0.5 eV on average, and was about as often too wide as too narrow."], "caution": "Some of these results are doubtful; see the notes after them.", "structure": {"cell": {"a": 3.863, "c": 12.923}, "sites": [["Ba", "2a", 0, 0, 0], ["Sr", "2a", 0, 0, 0.2868], ["Mn", "2a", 0, 0, 0.6491], ["O", "2a", 0, 0, 0.4978], ["O", "2a", 0, 0, 0.7974], ["O", "4b", 0, 0.5, 0.1526]], "relaxed_in": "r²SCAN+U (U = 1.7 eV on Mn)", "starting_structure": "a calculated one from the Alexandria database"}, "values": {"magnetic_order": "antiferromagnetic", "kind_of_order_is_decided_in_this_method": true, "net_moment_μB_per_formula_unit": 0.0, "site_moments_μB": {"Mn": [2.59, -2.59]}, "list_of_orders": [{"order": "the ground state's order (spins opposed in all of the Mn–Mn pairs at 3.88 Å and half at 7.00 Å)", "energy_meV_per_magnetic_atom": -38}, {"order": "spins opposed in half of the Mn–Mn pairs at 3.88 Å and half at 7.00 Å", "energy_meV_per_magnetic_atom": -22}, {"order": "parallel spins", "energy_meV_per_magnetic_atom": 0}, {"order": "spins opposed in none of the Mn–Mn pairs at 3.88 Å and all at 7.00 Å", "energy_meV_per_magnetic_atom": 0.6}]}, "ground_state": {"method": "r²SCAN+U", "program": "dft", "energy_above_hull_meV_per_atom": 42}, "notes_on_the_results": {"notes": ["By their coarse meshes of k-points, the list's energies can be several meV off.", "Spins are opposed in all of the Mn–Mn pairs at 3.86 Å and in none at 5.46 Å. The spins form alternating (110) layers, 2.7 Å apart. The pairs that O bridges at over 140° are Mn–O–Mn at 3.86 Å (177°), all opposed.", "This is the lowest state found from nine collinear starts. The list's distances and energies, per Mn, are from rougher runs with fewer k-points, on the structure relaxed from parallel spins. With the two compared states relaxed and with the full k-points, this state lies 39 meV per Mn below parallel spins. The list leaves out the state without moments, which lies at +2869. In the list, the states at 0 and +0.6 are metals."]}}